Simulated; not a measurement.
{"formula": "Y2SbTe", "space_group": "R3m", "property": "electric field gradients and quadrupole couplings", "method": {"name": "r²SCAN+rVV10", "program": "dft", "known_error": "In our tests on 74 crystals, 83 quadrupole couplings of various elements lay typically 10% from the measured ones, and within 25% four times in five, though small ones can be far off."}, "notes": ["The gradients are for atoms at rest. Vzz is the tensor's principal value of largest size. A coupling is the size of eQVzz/h, for the isotope's tabulated quadrupole moment Q (Stone, IAEA, INDC(NDS)-0833, 2021). A site's number counts its element's sites in the structure's order.", "Spin–orbit coupling is left out, which can move the gradients at and beside Sb and Te. In our tests it moved some heavy elements' by next to nothing, and Bi's in Bi₂Se₃ by over half."], "caution": "Some of these results are doubtful; see the notes after them.", "structure": {"cell": {"a": 4.271, "c": 22.541}, "sites": [["Y", "3a", 0, 0, 0], ["Y", "3a", 0, 0, 0.1787], ["Sb", "3a", 0, 0, 0.5877], ["Te", "3a", 0, 0, 0.7573]], "relaxed_in": "r²SCAN+rVV10", "starting_structure": "a calculated one from the Alexandria database"}, "values": {"sites": {"Y1": {"Vzz_1e21_V_per_m2": -2.01, "asymmetry": 0.0}, "Y2": {"Vzz_1e21_V_per_m2": -0.21, "asymmetry": 0.0}, "Sb": {"Vzz_1e21_V_per_m2": 2.57, "asymmetry": 0.0, "Vzz_axis": "along c", "isotope": "121Sb", "quadrupole_coupling_size_MHz": 33.8, "highest_NQR_line_MHz": 10.1}, "Te": {"Vzz_1e21_V_per_m2": 0.9, "asymmetry": 0.0}}}, "ground_state": {"method": "r²SCAN+rVV10", "program": "dft", "energy_above_hull_meV_per_atom": 64, "magnetic_order": "none"}, "notes_on_the_results": {"notes": ["By Löwdin's projections, Sb's p orbital along the axis of Vzz holds 1.31 electrons, and the two across it 1.33 each on average. These counts move charge from anions to cations, so they compare only between sites with like neighbours, and to about 0.03 electron. In our tests an imbalance of under 0.2 electron followed the gradient poorly.", "At Y1, Y2 and Te, a coarser mesh of k-points may change the gradient by up to a quarter, or by 0.04 × 10²¹ V/m² where it is small.", "The remaining notes are on the crystal's structure and ground state.", "The crystal lies 64 meV per atom above another structure of this formula, one built by analogy with a form of Tm₂SbTe, in space group R-3m."]}, "run_times": {"this_property": ["r²SCAN+rVV10 single point with electric field gradients, 2 runs (4 atoms): 7 s (4,000 k-points) and 28 s (8,788 k-points) on 16 vCPUs.", "r²SCAN+rVV10 single point (4 atoms, 2,048 k-points): 55 s on 4 vCPUs (Intel Xeon).", "Together these used 13 vCPU-minutes."]}}